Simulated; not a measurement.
{"material": "amorphous Si₆₇La₂₀Zr₁₃ oxide", "nominal_atomic_percent": {"La": 6.9, "O": 65.52, "Si": 23.1, "Zr": 4.48}, "how_its_cells_were_made": "The learned potential PET-MAD-S 1.6 cooled 6 melts of about 100 atoms (starting temperature 3800 to 4200 K) at 84 to 93 K/ps, with its pressure corrected to DFT's, to 45% of their starting temperature, and then to 300 K in a few ps. VASP, in r²SCAN+rVV10 without spin, then relaxed each glass's atoms and volume at 0 K. Springs kept the hot anions from pairing. So fast a quench leaves more disorder than a real glass has, and the composition may really crystallise or unmix.", "cell": "Number 2 of 6. One cell's values scatter about the glass's.", "atoms_in_the_cell": {"La": 8, "O": 66, "Si": 23, "Zr": 4}, "structure": {"method": "A learned potential's quench, last relaxed in r²SCAN+rVV10 by our DFT code.", "cubic_cell_side_angstrom": 11.336, "positions_angstrom": {"La": [[7.66, 0.9, 10.05], [10.71, 0.8, 6.67], [3.97, 2.15, 10.01], [11.29, 0.96, 0.61], [7.22, 7.95, 9.35], [10.45, 7.21, 3.23], [7.94, 11.18, 3.43], [2.75, 9.46, 5.05]], "O": [[2.5, 8.61, 9.86], [3.45, 1.64, 3.35], [6.09, 4.7, 2.41], [4.88, 5.0, 7.12], [6.19, 1.72, 6.01], [4.17, 0.21, 6.5], [3.21, 2.56, 5.84], [3.8, 9.23, 3.04], [3.9, 11.0, 9.88], [8.5, 3.72, 1.92], [10.98, 3.26, 1.27], [8.22, 6.32, 2.6], [2.35, 1.24, 8.07], [9.07, 8.53, 11.18], [1.87, 6.26, 11.09], [0.79, 9.01, 3.5], [8.56, 3.91, 9.92], [7.16, 6.59, 7.31], [8.99, 7.52, 4.92], [7.04, 1.86, 3.59], [2.08, 5.13, 6.89], [1.84, 11.11, 2.16], [1.8, 8.54, 1.07], [1.63, 3.36, 3.92], [5.68, 1.3, 8.54], [0.15, 8.13, 10.31], [0.76, 5.42, 2.37], [6.52, 10.18, 10.28], [4.55, 9.11, 0.37], [8.93, 8.98, 2.49], [3.29, 4.01, 9.0], [7.31, 5.4, 0.28], [9.42, 5.14, 6.46], [2.94, 9.24, 7.53], [7.01, 9.45, 4.77], [4.91, 8.62, 9.18], [8.78, 11.06, 0.71], [9.0, 10.92, 5.67], [11.25, 4.08, 9.96], [9.36, 6.89, 9.2], [6.33, 9.35, 2.24], [2.67, 1.84, 0.77], [8.6, 2.68, 5.63], [7.33, 3.91, 7.5], [4.08, 4.25, 4.0], [6.55, 4.14, 4.92], [5.69, 6.54, 4.22], [6.52, 10.61, 7.05], [0.05, 7.1, 6.89], [1.15, 11.12, 10.56], [0.5, 5.66, 4.86], [8.47, 8.93, 7.53], [0.21, 10.56, 7.84], [4.51, 0.0, 1.65], [6.32, 5.35, 9.34], [10.99, 9.88, 1.3], [9.87, 3.0, 7.87], [9.96, 1.75, 10.16], [9.84, 1.45, 2.73], [8.7, 0.18, 8.11], [10.35, 6.29, 0.38], [6.25, 2.98, 10.7], [2.36, 7.37, 5.54], [3.44, 6.62, 8.44], [1.68, 0.37, 5.66], [10.4, 3.92, 3.72]], "Si": [[4.79, 9.7, 1.89], [5.55, 4.97, 3.92], [3.14, 0.85, 1.95], [3.4, 5.1, 7.85], [9.97, 3.22, 9.52], [9.36, 9.62, 1.06], [3.16, 2.96, 4.26], [1.29, 6.36, 6.14], [1.13, 9.62, 2.06], [9.85, 3.02, 2.47], [3.45, 8.18, 8.59], [5.65, 0.64, 7.08], [0.58, 4.53, 3.72], [2.81, 1.13, 6.51], [8.81, 3.75, 6.84], [1.61, 7.84, 10.97], [7.06, 2.6, 4.98], [7.57, 5.05, 1.85], [4.93, 9.87, 10.32], [6.39, 5.22, 7.68], [7.06, 4.33, 10.42], [8.15, 10.44, 6.99], [10.09, 7.38, 10.53]], "Zr": [[7.09, 7.94, 3.7], [1.84, 10.65, 8.87], [0.48, 4.95, 0.35], [9.36, 7.1, 6.83]]}}, "density": {"method": "The volume that VASP's r²SCAN+rVV10 gave after the learned potential's quench.", "known_error": "It was 4% from the measured density (root mean square) in 45 oxide glasses and dense films.", "g_per_cm3": 3.62}, "thermal_conductivity": {"method": "Calculated by the harmonic theory of Allen and Feldman, in r²SCAN+rVV10 without spin, by our plane-wave PAW DFT code. That relaxed the cell's atoms again at its volume, to 0.003 eV/Å, and found its force constants by perturbation theory, at 500 eV and Γ. They were interpolated to 4×4×4 wavevectors, with the long-ranged forces of the Born charges. A mode's diffusivity sums its couplings to the others by the heat flux, and we gave that sum's delta function a Gaussian's standard deviation of 1.3 meV, which is four spacings of the lower half of the modes. The modes have Bose–Einstein statistics, and the structure is frozen at every temperature. Anharmonicity, the long free paths of sound waves, any electrons' heat and a film's interfaces are left out.", "known_error": "It usually reads low, and it failed its check on films. For about 55 bulk oxide glasses at room temperature, it gave a median 0.8 of the measured value, and 0.65 to 1.1 for eight in ten. About a quarter of those were measured as diffusivities, which we multiplied by our own heat capacities. For 19 oxide and nitride films the median was 0.8 too, but that range was 0.5 to 1.6, and it predicted the changes between one laboratory's films no better than assuming none. In–Zn and In–Ga–Zn oxides read 0.45 to 0.75, and no oxide of Hf or Zr could be checked. Other temperatures are nearly unchecked, and the cold values can be much lower still, as Si₃N₄'s was at 100 K.", "at_300_k_w_per_m_k": 0.639, "along_x_y_and_z_at_300_k_w_per_m_k": [0.646, 0.617, 0.654], "by_temperature_w_per_m_k": {"100 K": 0.339, "150 K": 0.453, "200 K": 0.534, "250 K": 0.594, "300 K": 0.639, "400 K": 0.702, "500 K": 0.743, "600 K": 0.769}}, "dielectric_response": {"method": "Perturbation theory in r²SCAN+rVV10 by our DFT code, on a shifted 2×2×2 mesh, with the ions' part from the harmonic modes at Γ. One soft mode can dominate that part in a cell.", "known_error": "These weren't themselves checked against measurements. In 356 oxide cells both constants were a median 2% above those of a method in VASP, whose static constant erred by about 25% against measured oxides. That one was 1.6 to 1.8 times too high for five of nine films with much La or Zr, and only 0.4 to 0.6 of the four highest measured constants, those of Nb₂O₅, SrTa₂O₆, LaLuO₃ and a bismuth borate.", "electronic_dielectric_constant": 2.84, "static_dielectric_constant": 9.43, "mean_born_charges_e": {"La": 3.92, "O": -1.9, "Si": 3.32, "Zr": 4.46}}, "run_times": ["r²SCAN+rVV10 relaxation, perturbation theory with a field and Allen–Feldman sums in our DFT code (101 atoms): 496 s on 16 vCPUs (AMD EPYC)."]}